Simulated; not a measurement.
{"formula": "Ba2Ca3Si4", "space_group": "C2/m", "property": "relaxed structure and formation energy", "method": {"name": "r²SCAN", "program": "dft", "known_error": "On alloys and other crystals with few anions or none in our tests, it missed measured formation enthalpies by 0.05 eV per atom and volumes by 1.5% on average. Its competing phases and elements may have used any of our builds. Put on one zero, their energies agreed within 0.13 meV per atom in nine of ten, but about one magnetic run in fifty ended in another state."}, "notes": ["A learned potential took the relaxation's first steps, and DFT finished it. No distortion of lower symmetry was looked for, except any that an order of spins or orbitals brings, so the crystal may be unstable against one.", "The hull is built from a list of measured and predicted phases of these elements, in the same method. Most of those were relaxed by a learned potential and then loosely by DFT, which in a few left the potential's cell as it was.", "The states at the Fermi level are averaged over about 0.1 eV.", "A label such as Ba1 counts that element's sites, in the structure's order.", "The formation energy is relative to bcc Ba, fcc Ca and diamond Si.", "Our list of phases has no other structure of this formula, so none was compared."], "caution": "Some of these results are doubtful; see the notes after them.", "structure": {"cell": {"a": 13.281, "b": 4.892, "c": 16.521, "beta": 96.33}, "sites": [["Ba", "4i", 0.0484, 0, 0.3664], ["Ba", "4i", 0.1257, 0, 0.0954], ["Ca", "4i", 0.1319, 0, 0.8581], ["Ca", "4i", 0.2276, 0, 0.5696], ["Ca", "4i", 0.3219, 0, 0.2915], ["Si", "4i", 0.3106, 0, 0.7563], ["Si", "4i", 0.4107, 0, 0.4675], ["Si", "4i", 0.4425, 0, 0.0531], ["Si", "4i", 0.4909, 0, 0.8029]], "relaxed_in": "r²SCAN", "before_relaxation": {"source": "a guess, made by putting other elements into another crystal's structure, and relaxing or resizing it with learned potentials", "space_group": "C2/m", "cell": {"a": 13.293, "b": 4.884, "c": 16.358, "beta": 96.56}, "sites": [["Ba", "4i", 0.0449, 0, 0.3626], ["Ba", "4i", 0.1227, 0, 0.0962], ["Ca", "4i", 0.1354, 0, 0.8603], ["Ca", "4i", 0.228, 0, 0.5705], ["Ca", "4i", 0.3204, 0, 0.2905], ["Si", "4i", 0.3139, 0, 0.7538], ["Si", "4i", 0.4101, 0, 0.4713], ["Si", "4i", 0.4389, 0, 0.0517], ["Si", "4i", 0.4956, 0, 0.8025]]}}, "values": {"formation_energy_eV_per_atom": -0.462, "energy_above_hull_meV_per_atom": 105, "cohesive_energy_eV_per_atom": 3.68, "band_gap_eV": 0.0, "states_at_fermi_level_per_eV_per_atom": 0.31, "unenhanced_sommerfeld_coefficient_mJ_per_K2_per_mol_of_atoms": 0.74, "density_g_per_cm3": 3.16, "volume_Å3_per_atom": 29.64, "magnetic_order": "ferromagnetic", "kind_of_order_is_decided_in_this_method": false, "net_moment_μB_per_formula_unit": 0.57, "dimensions_of_bonding": 3, "is_polar": false, "nearest_neighbours_Å": {"Si–Si": 2.43, "Ca–Si": 3.01, "Ba–Si": 3.43}, "neighbours": {"Ba1": "8 Si at 3.58 to 3.80 Å and 8 Ca at 3.90 to 4.19 Å", "Ba2": "8 Si at 3.43 to 3.51 Å and 5 Ca (1 at 3.59, 2 at 3.93 and 2 at 4.05 Å)", "Ca1": "5 Si (1 at 3.06, 2 at 3.07 and 2 at 3.15 Å), 2 Ca at 3.58 Å and 5 Ba at 3.59 to 4.19 Å", "Ca2": "4 Si (2 at 3.08, 1 at 3.11 and 1 at 3.16 Å), 4 Ca (2 at 3.45 and 2 at 3.47 Å) and 4 Ba (1 at 3.90, 2 at 3.91 and 1 at 3.92 Å)", "Ca3": "4 Si (1 at 3.01, 2 at 3.07 and 1 at 3.08 Å), 4 Ca (2 at 3.47 and 2 at 3.58 Å) and 4 Ba (1 at 3.93, 1 at 3.96 and 2 at 3.97 Å)", "Si1 and Si2": "1 Si at 2.43 to 2.49 Å, 4 Ca at 3.01 to 3.16 Å and 4 Ba at 3.50 to 3.80 Å", "Si3": "2 Si at 2.45 Å (121° apart), 2 Ca at 3.07 Å and 4 Ba (2 at 3.47 and 2 at 3.51 Å)", "Si4": "2 Si at 2.43 and 2.45 Å (123° apart), 3 Ca (1 at 3.08 and 2 at 3.15 Å) and 4 Ba (2 at 3.43 and 2 at 3.71 Å)"}, "lowest_mixture_of_other_formulas": [{"formula": "CaSi", "space_group": "Cmcm", "share_of_atoms": 0.444, "formation_energy_eV_per_atom": -0.609, "structure_is_from": "the Materials Project"}, {"formula": "BaCaSi", "space_group": "Pnma", "share_of_atoms": 0.333, "formation_energy_eV_per_atom": -0.535, "structure_is_from": "the Materials Project"}, {"formula": "BaSi", "space_group": "Cmcm", "share_of_atoms": 0.222, "formation_energy_eV_per_atom": -0.531, "structure_is_from": "the Materials Project"}], "energy_above_that_mixture_meV_per_atom": 105}, "notes_on_the_results": {"notes": ["The relaxed crystal is itself among the listed phases, one built by analogy with a form of Ba₂Mg₃Si₄.", "The magnetic order is undecided, since a rougher run with opposed spins, which are slight within the atomic spheres, ended near or below parallel spins and wasn't followed up. DFT often gives a metal weak moments that the real one lacks, so this one's may not be real."]}, "run_times": {"relaxation_and_ground_state": ["The learned potential PET-MAD, first guess at the structure, which DFT may not use (18 atoms): 11 s on 4 vCPUs (AMD EPYC).", "r²SCAN single point (18 atoms, 25 k-points, spin-polarised): 53 s on 4 vCPUs (Intel Xeon).", "r²SCAN single point, 12 runs: from 11 s (18 atoms, 96 k-points, spin-polarised, light settings) to 80 s (36 atoms, 48 k-points, spin-polarised, light settings) on 16 vCPUs, summing to 6.0 min.", "r²SCAN relaxation, 2 runs (18 atoms, 80 k-points, 6 steps): 20 s and 48 s (spin-polarised) on 16 vCPUs (Intel Xeon).", "r²SCAN single point with band energies (18 atoms, 200 k-points, bands at 125 k-points, spin-polarised): 1.8 min on 16 vCPUs (Intel Xeon).", "Together these used 2.4 vCPU-hours."]}}